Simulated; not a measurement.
{"formula": "Au2Zn", "space_group": "P6_3/mmc", "property": "electric field gradients and quadrupole couplings", "method": {"name": "r²SCAN", "program": "dft", "known_error": "These runs use's own PAW data, which differ from the ground state's."}, "notes": ["The gradients are for atoms at rest. Vzz is the tensor's principal value of largest size. A coupling is the size of eQVzz/h, for the isotope's tabulated quadrupole moment Q (Stone, IAEA, INDC(NDS)-0833, 2021). A site's number counts its element's sites in the structure's order.", "Spin–orbit coupling is left out, which can move the gradients at and beside Au. In our tests it moved some heavy elements' by next to nothing, and Bi's in Bi₂Se₃ by over half."], "caution": "Some of these results are doubtful; see the notes after them.", "structure": {"cell": {"a": 4.484, "c": 5.647}, "sites": [["Au", "2a", 0, 0, 0], ["Au", "2c", "1/3", "2/3", 0.25], ["Zn", "2d", "1/3", "2/3", 0.75]], "relaxed_in": "r²SCAN", "starting_structure": "a calculated one from the Open Quantum Materials Database"}, "values": {"sites": {"Au1": {"Vzz_1e21_V_per_m2": -12.1, "asymmetry": 0.0, "Vzz_axis": "along c (towards a neighbouring Au)", "isotope": "197Au", "quadrupole_coupling_size_MHz": 161, "highest_NQR_line_MHz": 80.3}, "Au2": {"Vzz_1e21_V_per_m2": 8.17, "asymmetry": 0.0, "Vzz_axis": "along c (towards a neighbouring Zn)", "isotope": "197Au", "quadrupole_coupling_size_MHz": 108, "highest_NQR_line_MHz": 54.0}, "Zn": {"Vzz_1e21_V_per_m2": 3.45, "asymmetry": 0.0, "isotope": "67Zn", "quadrupole_coupling_size_MHz": 10.2, "highest_NQR_line_MHz": 3.05}}}, "ground_state": {"method": "r²SCAN", "program": "dft", "energy_above_hull_meV_per_atom": 14, "magnetic_order": "none"}, "notes_on_the_results": {"notes": ["By Löwdin's projections in the DFT code, Au1's d orbitals hold 9.78 electrons, and dxy + dx²−y² − (dxz + dyz)/2 − dz² is +0.02, with z along the axis of Vzz; Au2's d orbitals hold 9.78 electrons, and dxy + dx²−y² − (dxz + dyz)/2 − dz² is −0.03, with z along the axis of Vzz. These counts move charge from anions to cations, so they compare only between sites with like neighbours, and to about 0.03 electron. A positive imbalance makes Vzz more positive, but uneven p orbitals, which aren't counted, often outweigh it.", "The gradient at Au1 and Au2 is less sure than the known error says. Those of linear gold(I) were 11 to 38% too small, and those of square-planar gold(III) up to 1.9 mm/s off, most of all where the measured one is near zero.", "At Zn, a coarser mesh of k-points may change the gradient by up to a quarter, or by 0.04 × 10²¹ V/m² where it is small.", "The remaining notes are on the crystal's structure and ground state.", "Another structure of this formula, one built by analogy with a form of MgAu₂, in space group Immm, lies 9 meV per atom below the crystal."]}, "run_times": {"this_property": ["r²SCAN single point with electric field gradients (6 atoms, 4,860 k-points): 50 s on 4 vCPUs (Intel Xeon).", "r²SCAN single point with electric field gradients on a coarser k-mesh as a check (6 atoms, 2,156 k-points): 24 s on 4 vCPUs (Intel Xeon).", "r²SCAN single point (6 atoms, 1,089 k-points): 11 s on 4 vCPUs (Intel Xeon).", "Together these used 5.7 vCPU-minutes."]}}